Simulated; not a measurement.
{"formula": "Sr2In3Ga5", "space_group": "P-4m2", "property": "plasma frequency and Fermi velocity", "method": {"name": "r²SCAN", "program": "The DFT code and BoltzTraP2 26.3.1", "known_error": "In our tests on 28 metals, its plasma frequencies missed the measured ones by 13% in the median and were mostly too high, most of all in the magnets Fe and FeSn, at 1.7 and 2.6 times the measured."}, "notes": ["The sums over the Fermi surface are at 300 K, without spin–orbit coupling. The plasma frequency is Drude's, unscreened. All electrons are taken to have one mean free path λ, which isn't calculated. Correlations that make electrons heavier are left out."], "caution": "Some of these results are doubtful; see the notes after them.", "values": {"plasma_frequency_eV": 4.24, "rms_fermi_velocity_1e5_m_per_s": 8.2, "resistivity_times_mean_free_path_1e-16_ohm_m2": 24.4, "lowest_plasma_frequency_eV": 2.08, "highest_plasma_frequency_eV": 4.98, "resistivity_times_mean_free_path_along_best_axis_1e-16_ohm_m2": 18.1, "resistivity_times_mean_free_path_along_worst_axis_1e-16_ohm_m2": 78.9}, "structure": {"cell": {"a": 4.633, "c": 11.249}, "sites": [["Sr", "2g", 0, 0.5, 0.2729], ["In", "1a", 0, 0, 0], ["In", "2g", 0, 0.5, 0.8508], ["Ga", "1b", 0.5, 0.5, 0], ["Ga", "1c", 0.5, 0.5, 0.5], ["Ga", "1d", 0, 0, 0.5], ["Ga", "2g", 0, 0.5, 0.6141]], "relaxed_in": "r²SCAN", "starting_structure": "a calculated one from the Alexandria database"}, "ground_state": {"method": "r²SCAN", "program": "dft", "energy_above_hull_meV_per_atom": 38, "magnetic_order": "none"}, "notes_on_the_results": {"notes": ["The plasma frequency is 4.98 eV in the ab plane and 2.08 along c, with a root mean square of 4.24. On their own k-mesh, these sums have 0.25 states per eV and atom at the Fermi level.", "The resistivity times λ is 18.1 × 10⁻¹⁶ Ω m² in the ab plane and 78.9 along c, with a harmonic mean of 24.4.", "A check of the slopes at some points suggests that the interpolation makes the plasma frequency about 6% too low."]}, "run_times": {"this_property": ["r²SCAN single point with band energies (10 atoms, 196 k-points, bands at 40 k-points): 29 s on 4 vCPUs (AMD EPYC).", "r²SCAN single point with band energies, 16 runs (10 atoms, 196 k-points): from 11 s (bands at 92 k-points) to 95 s (bands at 2,460 k-points) on 16 vCPUs, summing to 13 min.", "BoltzTraP2, band interpolation and Boltzmann transport, 5 runs (10 atoms, 6 bands): from 4 s (40 irreducible k-points) to 18 s (1,386 irreducible k-points) on 4 vCPUs (Intel Xeon), summing to 46 s.", "BoltzTraP2, band interpolation and Boltzmann transport, 2 runs (10 atoms, 6 bands): 59 s (3,570 irreducible k-points) and 8.6 min (9,840 irreducible k-points) on 32 vCPUs (AMD EPYC).", "Together these used 8.7 vCPU-hours."]}}